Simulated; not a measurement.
{"formula": "Sr2BiNbO6", "space_group": "Pn-3", "property": "band gap under pressure", "method": {"name": "r²SCAN, from cells of slightly less and more volume with the shape and atoms relaxed, at 0 K", "program": "dft", "known_error": "In our tests of r²SCAN on nine mostly stiff crystals without moments, the gap's dE/d ln V was on average 1.0 eV from the measured one and its dE/dP 7 meV per GPa, though a soft crystal's error per GPa can be many times that."}, "notes": ["The slopes leave out spin–orbit coupling, which can change them.", "The remaining notes are on the crystal's structure and ground state.", "With spin–orbit coupling a gap in r²SCAN is usually too narrow, so it needn't be nearer the real one than the gap without."], "caution": "Some of these results are doubtful; see the notes after them.", "values": {"gap_slope_with_pressure_meV_per_GPa": -21.7, "gap_slope_with_log_volume_eV": 3.06, "least_direct_gap_slope_with_log_volume_eV": 3.06, "hydrostatic_bulk_modulus_GPa": 141}, "structure": {"origin_choice": 2, "cell": {"a": 8.419}, "sites": [["Sr", "2a", 0.25, 0.25, 0.25], ["Sr", "6d", 0.25, 0.75, 0.75], ["Bi", "4b", 0, 0, 0], ["Nb", "4c", 0.5, 0.5, 0.5], ["O", "24h", 0.0364, 0.5449, 0.7703]], "relaxed_in": "r²SCAN", "starting_structure": "a calculated one from the Materials Project"}, "ground_state": {"method": "r²SCAN", "program": "dft", "energy_above_hull_meV_per_atom": 78, "band_gap_eV": 2.48, "band_gap_with_spin_orbit_eV": 1.98, "magnetic_order": "none"}, "notes_on_the_results": {"notes": ["With 2% less and more volume (steps of 0.02 in ln V), and the shape and atoms relaxed, the pressure changes by +2.94 and −2.69 GPa, which is a bulk modulus of 141 GPa.", "The r²SCAN gap changes by −63 meV when squeezed and by +59 meV when stretched, so dE/d ln V is 3.06 eV and dE/dP is −21.7 meV per GPa.", "The gap stays direct, so the least direct gap has nearly the same slope.", "A small strain leads to a lower energy, so the structure may be unstable, and these results are for it with its symmetry kept.", "The remaining notes are on the crystal's structure and ground state.", "The ground state's band edges weren't searched for again with spin–orbit coupling, so its gap with that may be too wide.", "Without spin–orbit coupling, a wide gap in r²SCAN of an oxide of Bi is typically within about 10% of the measured edge of absorption."]}, "run_times": {"this_property": ["r²SCAN relaxation in a fixed cell, 3 runs (40 atoms, 5×5×5 k-mesh): from 12 s (1 step) to 27 s (3 steps) on 16 vCPUs (AMD EPYC), summing to 62 s.", "r²SCAN single point with band energies, 3 runs (40 atoms, 3×3×3 k-mesh, bands at 7 k-points): 9 to 12 s each on 16 vCPUs (AMD EPYC), summing to 32 s.", "Together these used 25 vCPU-minutes."]}}